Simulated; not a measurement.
{"material": "P6₃/mmc V₂AlC(0001) on P-6m2 ZrTe(11-20)", "family": "joints between two conductors", "design": {"substrate": "ZrTe", "film": "V2AlC", "fit": 1}, "method": "One abrupt interface between two stoichiometric slabs in vacuum, at 0 K, with the film strained to the substrate. Indices are on the axes of each space group's standard setting. Each crystal was relaxed beforehand in r²SCAN+rVV10 in VASP. The learned potential PET-MAD ranked its faces and endings, and with D3 chose the arrangement, and but for magnetic metals and some other magnets set the film's thinning and inner displacements and each slab's far face, which DFT holds as they are. r²SCAN+rVV10 in our DFT code (PAW, 480 eV, dipole correction) relaxed up to 6 Å on each side of the interface, and the same atoms of each slab alone, for up to three pairs of endings. The values are those of the pair with the highest work of separation less the cost of its two cuts, which is the potential's less what the bare slabs gain in DFT.", "check_against_measurements": {"summary": "The works were compared with published values for 30 pairs. The 6 pairs of solid elements, whose values rest on estimated surface energies, were 0.27 J/m² off (root mean square), but the 24 of a metal on a carbide, nitride or boride, mostly measured as liquid drops and then raised by 28% (the median by which the solid metals' calculated surface energies exceed their liquids' measured surface tensions), were 1.3 J/m² too high on average, and their differences hardly beat predicting none (1.15 against 1.26 J/m²). The work functions of 41 faces, nearly all of elements, were 0.31 eV off, and 0.11 eV too low on average. Works between other compounds, and the distance, are unchecked. About a fifth of the library was added after this comparison: most of its magnets, ordered alloys and semimetals, every crystal of over 24 atoms, and those with Pr, Nd or a noble gas.", "properties": {"work of separation": {"bar": "missed, with an error in a change of 1.18 J/m², against a bar of 0.45 and 1.44 for predicting no change", "least_change_taken_as_resolved": "1.45 J/m²"}, "contact potential": {"bar": "missed, with an error in a change of 0.41 eV, against a bar of 0.30 and 0.82 for predicting no change", "least_change_taken_as_resolved": "0.45 eV"}}}, "warnings": ["Nothing tests how far the two crystals would react in time, or whether this interface could be grown. Other faces, endings or oxygen contents can give very different values."], "substrate": {"formula": "ZrTe", "space_group": "P-6m2", "lattice_lengths_A": [3.785, 3.785, 3.873], "face": "(11-20)", "cells_in_the_ending": 1, "outer_planes_before_relaxing": "ZrTe, ZrTe at 1.9 Å", "on_the_relaxed_bare_face": "each element's outermost atom lies at a depth of 0.0 Å for Te and 0.9 Å for Zr", "bare_work_function_eV": 3.7}, "film": {"formula": "V2AlC", "space_group": "P6_3/mmc", "lattice_lengths_A": [2.88, 2.88, 13.097], "face": "(0001)", "cells_in_the_ending": 1, "outer_planes_before_relaxing": "V, C at 1.1 Å, V at 2.3 Å", "on_the_relaxed_bare_face": "each element's outermost atom lies at a depth of 0.0 Å for V, 1.0 Å for C and 4.3 Å for Al", "note": "The lattice lengths are the unstrained crystal's, and the bare levels the strained film's.", "bare_work_function_eV": 4.88}, "fit": "7 cells of V₂AlC(0001) on 2 of ZrTe(11-20), with [5-4-10] along [1-101], in 50.8 Å² and 84 atoms; the film is strained by +1.7% and −0.6% in the plane and −0.3% along its normal", "values": {"work_of_separation_J_per_m2": 2.9, "shortest_distance_across_A": 2.58, "contact_potential_eV": 1.18}, "standard_errors": {}, "definitions": {"work_of_separation_J_per_m2": "The energy to part the interface into two relaxed slabs, with the film still strained.", "shortest_distance_across_A": "The shortest distance between an atom of the substrate and one of the film.", "contact_potential_eV": "The film's work function less the substrate's, on the bare faces that join."}, "search": ["the learned potential PET-MAD, with D3's dispersion, relaxed 32 placings of 2 pairs of endings, and has a work of separation of 3.35 J/m² for this one", "ZrTe ends, before relaxing and in one cell of its face, in ZrTe, ZrTe at 1.9 Å", "V₂AlC ends, before relaxing and in one cell of its face, in V, C at 1.1 Å, V at 2.3 Å"], "other_endings": ["in the same DFT with V₂AlC ending in Al, V at 2.1 Å, which ranks 1.04 J/m² behind: contact potential +0.56 eV and work of separation 1.81 J/m², with a bare work function of 4.26 eV for V₂AlC and Al–Te nearest across (its joined cell's furthest atom, of Al, moved 0.21 Å)"], "bonding": "shortest distance across 2.58 Å (V–Zr, the film's atom first); contacts within 1.17 times their covalent radii and 0.7 Å of both atoms' shortest: V–Zr 9.8 per nm² at 2.58–3.23 Å, V–Te 11.8 per nm² at 2.62–3.11 Å", "structure": {"cell_A": [[3.873, 6.556, 0.0], [-3.873, 6.556, 0.0], [0.0, 0.0, 38.4]], "symbols": "Zr Te Zr Te Zr Te Zr Te Zr Te Zr Te Zr Te Zr Te Zr Te Zr Te Zr Te Zr Te Zr Te Zr Te Al V C V Al V C V Al V C V Al V C V Al V C V Al V C V Al V C V Al V C V Al V C V Al V C V Al V C V Al V C V Al V C V Al V C V", "substrate_atoms": 28, "positions_from_the_learned_potential_A": [[-0.0, 6.01, 7.59], [1.94, 4.06, 6.69], [0.0, 3.3, 8.91], [-1.94, 7.63, 8.95], [0.0, 6.51, 10.85], [1.94, 4.34, 10.84], [-0.0, 3.28, 12.74], [-1.94, 7.65, 12.74], [0.0, 6.55, 14.61], [1.94, 4.36, 14.63], [-0.03, 3.24, 16.45], [-1.93, 7.61, 16.54], [-0.03, 12.94, 18.34], [1.9, 4.08, 18.45], [-0.0, 12.57, 7.59], [-1.94, 4.06, 6.69], [0.0, 9.85, 8.91], [1.94, 7.63, 8.95], [0.0, 13.07, 10.85], [-1.94, 4.34, 10.84], [0.0, 9.83, 12.74], [1.94, 7.65, 12.74], [0.0, 13.11, 14.63], [-1.94, 4.37, 14.62], [0.02, 9.82, 16.48], [1.93, 7.62, 16.54], [0.04, 6.42, 18.35], [-1.92, 4.24, 18.5], [2.37, 8.17, 31.71], [0.71, 7.86, 29.51], [1.82, 6.61, 28.39], [2.38, 8.18, 27.26], [0.72, 7.87, 25.12], [2.37, 8.2, 22.99], [1.8, 6.63, 21.9], [0.71, 7.83, 20.76], [0.71, 3.48, 31.71], [-0.95, 3.18, 29.51], [0.16, 1.93, 28.39], [0.72, 3.49, 27.26], [-0.94, 3.19, 25.12], [0.72, 3.5, 22.97], [0.2, 1.95, 21.86], [-0.95, 3.13, 20.74], [-2.06, 4.42, 31.71], [0.16, 10.67, 29.51], [1.27, 9.42, 28.39], [-2.05, 4.43, 27.26], [0.17, 10.68, 25.12], [-2.05, 4.43, 22.98], [1.27, 9.44, 21.82], [0.14, 10.68, 20.7], [0.16, 6.29, 31.71], [-1.5, 5.99, 29.51], [-0.39, 4.74, 28.39], [0.16, 6.3, 27.26], [-1.49, 6.0, 25.12], [0.13, 6.3, 22.97], [-0.41, 4.72, 21.82], [-1.53, 5.98, 20.71], [-2.61, 7.23, 31.71], [3.48, 6.92, 29.51], [-3.16, 5.68, 28.39], [-2.61, 7.24, 27.26], [3.49, 6.93, 25.12], [-2.58, 7.24, 22.97], [-3.17, 5.66, 21.88], [3.47, 6.94, 20.86], [-0.4, 9.1, 31.71], [-2.06, 8.8, 29.51], [-0.95, 7.55, 28.39], [-0.39, 9.11, 27.26], [-2.04, 8.81, 25.12], [-0.38, 9.12, 22.95], [-0.94, 7.55, 21.82], [-2.03, 8.78, 20.69], [2.92, 5.36, 31.71], [1.26, 5.05, 29.51], [-1.5, 10.36, 28.39], [2.93, 5.37, 27.26], [1.28, 5.06, 25.12], [2.92, 5.35, 22.99], [-1.5, 10.35, 21.84], [1.28, 5.1, 20.79]], "relaxed_positions_A": [[-0.0, 6.01, 7.59], [1.94, 4.06, 6.69], [0.0, 3.3, 8.91], [-1.94, 7.63, 8.95], [0.0, 6.51, 10.85], [1.94, 4.34, 10.84], [0.0, 3.28, 12.74], [-1.94, 7.65, 12.74], [-0.01, 6.53, 14.61], [1.94, 4.35, 14.65], [-0.03, 3.25, 16.5], [-1.94, 7.6, 16.54], [-0.05, 12.93, 18.37], [1.9, 4.1, 18.47], [-0.0, 12.57, 7.59], [-1.94, 4.06, 6.69], [0.0, 9.85, 8.91], [1.94, 7.63, 8.95], [0.0, 13.07, 10.85], [-1.94, 4.34, 10.84], [0.0, 9.83, 12.74], [1.94, 7.65, 12.74], [-0.0, 13.1, 14.62], [-1.95, 4.36, 14.63], [0.02, 9.79, 16.55], [1.93, 7.6, 16.54], [0.03, 6.41, 18.35], [-1.92, 4.25, 18.54], [2.39, 8.22, 31.71], [0.74, 7.91, 29.51], [1.84, 6.66, 28.39], [2.4, 8.23, 27.27], [0.75, 7.92, 25.12], [2.39, 8.24, 22.99], [1.82, 6.68, 21.9], [0.74, 7.9, 20.73], [0.73, 3.54, 31.71], [-0.92, 3.23, 29.51], [0.18, 1.98, 28.39], [0.74, 3.55, 27.27], [-0.91, 3.24, 25.12], [0.74, 3.55, 22.97], [0.21, 1.99, 21.87], [-0.92, 3.18, 20.78], [-2.03, 4.47, 31.71], [0.18, 10.72, 29.51], [1.29, 9.48, 28.39], [-2.03, 4.48, 27.27], [0.19, 10.73, 25.12], [-2.03, 4.48, 22.98], [1.29, 9.48, 21.83], [0.15, 10.74, 20.73], [0.18, 6.35, 31.71], [-1.48, 6.04, 29.51], [-0.37, 4.79, 28.39], [0.19, 6.36, 27.27], [-1.47, 6.05, 25.12], [0.15, 6.36, 22.96], [-0.38, 4.78, 21.83], [-1.52, 6.03, 20.71], [-2.59, 7.28, 31.71], [3.5, 6.98, 29.51], [-3.14, 5.73, 28.39], [-2.58, 7.29, 27.27], [3.51, 6.99, 25.12], [-2.56, 7.29, 22.97], [-3.16, 5.71, 21.88], [3.48, 6.99, 20.86], [-0.37, 9.16, 31.71], [-2.03, 8.85, 29.51], [-0.92, 7.6, 28.39], [-0.37, 9.17, 27.27], [-2.02, 8.86, 25.12], [-0.37, 9.16, 22.94], [-0.93, 7.6, 21.79], [-2.05, 8.84, 20.69], [2.95, 5.41, 31.71], [1.29, 5.1, 29.51], [-1.48, 10.41, 28.39], [2.95, 5.42, 27.27], [1.3, 5.11, 25.12], [2.94, 5.4, 23.0], [-1.49, 10.4, 21.84], [1.3, 5.16, 20.79]], "largest_force_eV_per_A": 0.025}, "run_times": ["structure search with the learned potential PET-MAD and D3 (84 atoms): 133 s on 16 vCPUs (AMD EPYC).", "r²SCAN+rVV10 relaxation of a slab in our DFT code, 5 runs (28 to 84 atoms): 56 to 533 s each on 16 vCPUs (AMD EPYC, Intel Xeon).", "r²SCAN+rVV10 single point of a slab in our DFT code, 5 runs (28 to 84 atoms): 42 to 315 s each on 16 vCPUs (AMD EPYC, Intel Xeon)."]}